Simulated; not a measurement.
{"formula": "FePd9Sb2", "space_group": "P4/mmm", "property": "Bader charges", "method": {"name": "r²SCAN, with Bader's analysis of the density", "program": "our DFT code", "known_error": "In our tests on over 100 crystals, our DFT code's and VASP's mean charges of an element differed by 0.01 e in the median, and by about 0.3 e at most, in perchlorates, where our DFT code's match a calculation with all the electrons."}, "notes": ["Sites are numbered by element in the order of the structure's list, and are given only where an element's atoms differ by 0.05 e or more.", "A Bader charge is not an oxidation state: in a salt it's usually smaller, and in an alloy it also counts how the atoms share the space.", "Our own script averages the atoms' charges, and gives any maximum of the density on a bond between two like atoms of a non-metal or metalloid to those atoms.", "Electrons between the atoms, as in an electride, count as an atom's unless the density has a maximum there.", "The values leave out spin–orbit coupling.", "The remaining notes are on the crystal's structure and ground state.", "r²SCAN puts the magnetic metals Cr, Fe and Co too low in energy beside many of their compounds, so one that has been made can seem unstable, most of all where that element is among its competing phases.", "r²SCAN can give a metal moments that are too large, or that the real one lacks, and can choose the wrong order."], "structure": {"cell": {"a": 3.977, "c": 11.852}, "sites": [["Fe", "1a", 0, 0, 0], ["Pd", "1c", 0.5, 0.5, 0], ["Pd", "2e", 0, 0.5, 0.5], ["Pd", "2h", 0.5, 0.5, 0.3319], ["Pd", "4i", 0, 0.5, 0.1576], ["Sb", "2g", 0, 0, 0.324]], "relaxed_in": "r²SCAN", "starting_structure": "a calculated one from the Alexandria database"}, "values": {"mean_charges_e": {"Fe": 0.84, "Pd": -0.24, "Sb": 0.65}, "charges_of_unlike_sites_e": {"Pd1": -0.26, "Pd2": -0.19, "Pd3": -0.23, "Pd4": -0.26}, "mean_basin_volumes_Å3": {"Fe": 11.1, "Pd": 15.8, "Sb": 17.0}}, "ground_state": {"method": "r²SCAN", "program": "our DFT code", "energy_above_hull_meV_per_atom": 38, "magnetic_order": "ferromagnetic"}, "run_times": {"this_property": ["Our DFT code, r²SCAN single point with Bader charges (12 atoms, 1,024 k-points, spin-polarised): 56 s on 16 vCPUs (AMD EPYC)."]}}